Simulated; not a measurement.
{"formula": "Li2AuSn2", "space_group": "I4_1/amd", "property": "Bader charges", "method": {"name": "r²SCAN, with Bader's analysis of the density", "program": "our DFT code", "known_error": "In our tests on over 100 crystals, our DFT code's and VASP's mean charges of an element differed by 0.01 e in the median, and by about 0.3 e at most, in perchlorates, where our DFT code's match a calculation with all the electrons."}, "notes": ["A Bader charge is not an oxidation state: in a salt it's usually smaller, and in an alloy it also counts how the atoms share the space.", "Our own script averages the atoms' charges, and gives any maximum of the density on a bond between two like atoms of a non-metal or metalloid to those atoms.", "Electrons between the atoms, as in an electride, count as an atom's unless the density has a maximum there.", "The values leave out spin–orbit coupling."], "values": {"mean_charges_e": {"Li": 0.87, "Au": -1.33, "Sn": -0.21}, "mean_basin_volumes_Å3": {"Li": 3.9, "Au": 32.1, "Sn": 31.9}}, "structure": {"origin_choice": 2, "cell": {"a": 4.582, "c": 19.755}, "sites": [["Li", "8e", 0, 0.25, 0.0511], ["Au", "4a", 0, 0.75, 0.125], ["Sn", "8e", 0, 0.25, 0.202]], "relaxed_in": "r²SCAN", "starting_structure": "a calculated one from the Materials Project"}, "ground_state": {"method": "r²SCAN", "program": "our DFT code", "energy_above_hull_meV_per_atom": 0, "magnetic_order": "none"}, "run_times": {"this_property": ["Our DFT code, r²SCAN single point with Bader charges (10 atoms, 512 k-points): 21 s on 4 vCPUs (AMD EPYC)."]}}